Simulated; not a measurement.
{"formula": "Sc2Cu2Zn", "space_group": "Immm", "property": "magnetic moments under pressure", "method": {"name": "r²SCAN, from cells of slightly less and more volume with the shape and atoms relaxed, at 0 K", "program": "dft", "known_error": "In our tests of r²SCAN on three strongly magnetic metals, the net moment's fall with pressure was within 12% of the measured one in two of them, but three times too small in YFe₂, and in 29 crystals whose d ln m/d ln V was 1 or more, another meta-GGA found no magnetic order in half, and typically differed by a factor of two in the rest."}, "caution": "The crystal's structure or ground state is in some doubt; see the notes after the results.", "values": {"log_moment_slope_with_log_volume": null, "hydrostatic_bulk_modulus_GPa": 96.2}, "structure": {"cell": {"a": 4.128, "b": 5.254, "c": 7.689}, "sites": [["Sc", "4i", 0, 0, 0.2962], ["Cu", "4g", 0, 0.2736, 0], ["Zn", "2b", 0, 0.5, 0.5]], "relaxed_in": "r²SCAN", "starting_structure": "a calculated one from the Alexandria database"}, "ground_state": {"method": "r²SCAN", "program": "dft", "energy_above_hull_meV_per_atom": 25, "magnetic_order": "ferromagnetic", "kind_of_order_is_decided_in_this_method": false}, "notes_on_the_results": {"notes": ["With 2% less and more volume (steps of 0.02 in ln V), and the shape and atoms relaxed, in the same magnetic order, the pressure changes by +2.01 and −1.84 GPa, which is a bulk modulus of 96.2 GPa. Each 1% of volume changes a by 0.24%, b by 0.31% and c by 0.44%.", "The moments are too weak for a slope, at 0.046 μB per atom. From the squeezed cell to the stretched one, the integral of the spin density's size is 0.042, 0.046 and 0.052 μB per atom.", "The remaining notes are on the crystal's structure and ground state.", "The magnetic order is undecided, since the lowest states are too close to rank with confidence. DFT often gives a metal weak moments that the real one lacks, so this one's may not be real."]}, "run_times": {"this_property": ["r²SCAN relaxation in a fixed cell, 10 runs (5 atoms, 1,152 k-points, spin-polarised): from 15 s (4 steps) to 45 s (3 steps) on 16 vCPUs, summing to 4.8 min."]}}